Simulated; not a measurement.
{"material": "P6₃/mmc CuS(0001) on Fm-3m Ir(100)", "family": "joints between two conductors", "design": {"substrate": "Ir", "film": "CuS", "fit": 1}, "method": "One abrupt interface between two stoichiometric slabs in vacuum, at 0 K, with the film strained to the substrate. Indices are on the axes of each space group's standard setting. Each crystal was relaxed beforehand in r²SCAN+rVV10 in VASP. The learned potential PET-MAD ranked its faces and endings, and with D3 chose the arrangement, and but for magnetic metals and some other magnets set the film's thinning and inner displacements and each slab's far face, which DFT holds as they are. r²SCAN+rVV10 in our DFT code (PAW, 480 eV, dipole correction) relaxed up to 6 Å on each side of the interface, and the same atoms of each slab alone, for up to three pairs of endings. The values are those of the pair with the highest work of separation less the cost of its two cuts, which is the potential's less what the bare slabs gain in DFT.", "check_against_measurements": {"summary": "The works were compared with published values for 30 pairs. The 6 pairs of solid elements, whose values rest on estimated surface energies, were 0.27 J/m² off (root mean square), but the 24 of a metal on a carbide, nitride or boride, mostly measured as liquid drops and then raised by 28% (the median by which the solid metals' calculated surface energies exceed their liquids' measured surface tensions), were 1.3 J/m² too high on average, and their differences hardly beat predicting none (1.15 against 1.26 J/m²). The work functions of 41 faces, nearly all of elements, were 0.31 eV off, and 0.11 eV too low on average. Works between other compounds, and the distance, are unchecked. About a fifth of the library was added after this comparison: most of its magnets, ordered alloys and semimetals, every crystal of over 24 atoms, and those with Pr, Nd or a noble gas.", "properties": {"work of separation": {"bar": "missed, with an error in a change of 1.18 J/m², against a bar of 0.45 and 1.44 for predicting no change", "least_change_taken_as_resolved": "1.45 J/m²"}, "contact potential": {"bar": "missed, with an error in a change of 0.41 eV, against a bar of 0.30 and 0.82 for predicting no change", "least_change_taken_as_resolved": "0.45 eV"}}}, "warnings": ["Nothing tests how far the two crystals would react in time, or whether this interface could be grown. Other faces, endings or oxygen contents can give very different values."], "caution": "Some of these results are doubtful; see the notes after them.", "substrate": {"formula": "Ir", "space_group": "Fm-3m", "lattice_lengths_A": [3.833, 3.833, 3.833], "face": "(100)", "cells_in_the_ending": 1, "outer_planes_before_relaxing": "Ir, Ir at 1.9 Å", "bare_work_function_eV": 5.73}, "film": {"formula": "CuS", "space_group": "P6_3/mmc", "lattice_lengths_A": [3.755, 3.755, 16.253], "face": "(0001)", "cells_in_the_ending": 1, "outer_planes_before_relaxing": "Cu, S at 0.7 Å, S at 2.8 Å", "on_the_relaxed_bare_face": "each element's outermost atom lies at a depth of 0.0 Å for Cu and 0.2 Å for S", "note": "The lattice lengths are the unstrained crystal's, and the bare levels the strained film's.", "bare_work_function_eV": 3.79}, "fit": "3 cells of CuS(0001) on 5 of Ir(100), with [11-20] along [001], in 36.7 Å² and 71 atoms; the film is strained by +2.1% and −1.8% in the plane and +0.0% along its normal", "values": {"work_of_separation_J_per_m2": 2.95, "shortest_distance_across_A": 2.26, "contact_potential_eV": -1.94}, "standard_errors": {}, "definitions": {"work_of_separation_J_per_m2": "The energy to part the interface into two relaxed slabs, with the film still strained.", "shortest_distance_across_A": "The shortest distance between an atom of the substrate and one of the film.", "contact_potential_eV": "The film's work function less the substrate's, on the bare faces that join."}, "search": ["the learned potential PET-MAD, with D3's dispersion, relaxed 32 placings of 2 pairs of endings, and has a work of separation of 2.83 J/m² for this one", "CuS ends, before relaxing and in one cell of its face, in Cu, S at 0.7 Å, S at 2.8 Å"], "other_endings": ["in the same DFT with CuS ending in CuS, Cu at 2.3 Å, which ranks 0.62 J/m² behind: contact potential −0.10 eV and work of separation 2.34 J/m², with a bare work function of 5.63 eV for CuS and S–Ir nearest across (its joined cell's furthest atom, of S, moved 1.02 Å)"], "bonding": "shortest distance across 2.26 Å (S–Ir, the film's atom first); contacts within 1.17 times their covalent radii and 0.7 Å of both atoms' shortest: S–Ir 5.4 per nm² at 2.26–2.27 Å, Cu–Ir 27.2 per nm² at 2.57–2.83 Å", "structure": {"cell_A": [[2.71, 2.71, 0.0], [-8.13, 5.42, 0.0], [0.0, 0.0, 40.96]], "symbols": "Ir Ir Ir Ir Ir Ir Ir Ir Ir Ir Ir Ir Ir Ir Ir Ir Ir Ir Ir Ir Ir Ir Ir Ir Ir Ir Ir Ir Ir Ir Ir Ir Ir Ir Ir Cu S Cu S S Cu Cu S Cu S S Cu Cu S Cu S S Cu Cu S Cu S S Cu Cu S Cu S S Cu Cu S Cu S S Cu", "substrate_atoms": 35, "positions_from_the_learned_potential_A": [[-5.41, 5.41, 6.78], [-4.06, 6.77, 8.6], [-5.42, 5.42, 10.53], [-4.07, 6.78, 12.46], [-5.41, 5.44, 14.38], [-4.06, 6.77, 16.31], [-5.36, 5.4, 18.25], [-2.7, 2.7, 6.78], [-1.35, 4.06, 8.6], [-2.71, 2.71, 10.53], [-1.36, 4.07, 12.46], [-2.72, 2.72, 14.37], [-1.36, 4.07, 16.31], [-2.71, 2.71, 18.17], [-2.7, 5.41, 6.78], [-4.06, 4.06, 8.6], [-2.71, 5.42, 10.53], [-4.07, 4.07, 12.46], [-2.71, 5.42, 14.4], [-4.08, 4.07, 16.31], [-2.73, 5.41, 18.15], [-5.41, 8.12, 6.78], [-6.77, 6.77, 8.6], [-5.42, 8.13, 10.53], [1.36, 1.36, 12.46], [2.7, 2.71, 14.39], [-6.77, 6.78, 16.3], [2.69, 2.7, 18.17], [0.01, 2.7, 6.78], [-1.35, 1.35, 8.6], [0.0, 2.71, 10.53], [-1.36, 1.36, 12.46], [-0.0, 2.71, 14.39], [-1.36, 1.36, 16.31], [0.01, 2.71, 18.16], [-2.89, 5.28, 34.18], [-4.97, 4.65, 34.17], [-4.96, 4.65, 31.89], [-4.33, 6.73, 31.15], [-4.33, 6.73, 29.06], [-2.8, 5.2, 28.36], [-4.89, 4.59, 26.04], [-2.82, 5.22, 26.04], [-2.77, 5.34, 23.75], [-4.38, 6.56, 22.8], [-6.79, 5.18, 19.97], [-4.03, 5.76, 20.61], [-1.99, 1.67, 34.18], [-1.36, 3.75, 34.17], [-1.34, 3.75, 31.89], [-3.43, 3.12, 31.15], [-3.43, 3.12, 29.06], [-1.9, 1.59, 28.36], [-1.28, 3.69, 26.04], [-1.91, 1.61, 26.04], [-1.83, 1.66, 23.75], [-3.38, 3.21, 23.12], [-3.54, 3.56, 21.05], [-1.49, 4.22, 20.07], [-6.5, 6.19, 34.18], [2.26, 2.84, 34.17], [2.27, 2.85, 31.89], [0.18, 2.22, 31.15], [0.19, 2.22, 29.06], [-6.41, 6.11, 28.36], [2.33, 2.78, 26.04], [-6.43, 6.13, 26.04], [-6.43, 5.91, 23.49], [0.26, 2.26, 23.16], [0.02, 2.68, 21.1], [-1.31, 1.3, 19.97]], "relaxed_positions_A": [[-5.41, 5.41, 6.78], [-4.06, 6.77, 8.6], [-5.42, 5.42, 10.53], [-4.07, 6.78, 12.46], [-5.42, 5.43, 14.38], [-4.06, 6.77, 16.3], [-5.37, 5.41, 18.21], [-2.7, 2.7, 6.78], [-1.35, 4.06, 8.6], [-2.71, 2.71, 10.53], [-1.36, 4.07, 12.46], [-2.72, 2.71, 14.37], [-1.36, 4.07, 16.31], [-2.73, 2.71, 18.16], [-2.7, 5.41, 6.78], [-4.06, 4.06, 8.6], [-2.71, 5.42, 10.53], [-4.07, 4.07, 12.46], [-2.71, 5.42, 14.39], [-4.08, 4.06, 16.31], [-2.73, 5.42, 18.16], [-5.41, 8.12, 6.78], [-6.77, 6.77, 8.6], [-5.42, 8.13, 10.53], [1.36, 1.36, 12.46], [2.7, 2.71, 14.39], [-6.77, 6.78, 16.29], [2.7, 2.7, 18.17], [0.01, 2.7, 6.78], [-1.35, 1.35, 8.6], [0.0, 2.71, 10.53], [-1.36, 1.36, 12.46], [-0.01, 2.71, 14.38], [-1.36, 1.36, 16.3], [0.0, 2.72, 18.16], [-2.87, 5.29, 34.21], [-4.95, 4.66, 34.2], [-4.94, 4.66, 31.92], [-4.31, 6.75, 31.18], [-4.31, 6.75, 29.08], [-2.78, 5.22, 28.39], [-4.87, 4.6, 26.06], [-2.8, 5.23, 26.06], [-2.76, 5.35, 23.78], [-4.37, 6.54, 22.76], [-6.78, 5.16, 19.96], [-4.01, 5.75, 20.58], [-1.97, 1.68, 34.21], [-1.34, 3.76, 34.2], [-1.32, 3.76, 31.92], [-3.41, 3.13, 31.18], [-3.41, 3.13, 29.08], [-1.87, 1.6, 28.39], [-1.26, 3.7, 26.06], [-1.89, 1.62, 26.06], [-1.83, 1.65, 23.75], [-3.36, 3.22, 23.13], [-3.52, 3.55, 21.04], [-1.48, 4.18, 20.07], [-6.48, 6.2, 34.21], [2.28, 2.86, 34.2], [2.29, 2.86, 31.92], [0.21, 2.23, 31.18], [0.21, 2.23, 29.08], [-6.39, 6.12, 28.39], [2.35, 2.79, 26.06], [-6.41, 6.14, 26.06], [-6.43, 5.9, 23.43], [0.27, 2.25, 23.16], [0.05, 2.65, 21.07], [-1.31, 1.3, 19.95]], "largest_force_eV_per_A": 0.036}, "notes_on_the_results": {"warnings": ["The joined cell has rearranged, moving an atom of S in CuS by 1.5 Å, and another search could end elsewhere.", "The crystals have begun to react or mix, and the values include that. These atoms have lost at least half of their shortest bonds to their own crystal, and are bonded to the other: 1 S of CuS (from Cu to Ir)."]}, "run_times": ["structure search with the learned potential PET-MAD and D3 (71 atoms): 114 s on 16 vCPUs (AMD EPYC).", "r²SCAN+rVV10 relaxation of a slab in our DFT code, 5 runs (35 to 71 atoms): 39 to 374 s each on 16 vCPUs (Intel Xeon).", "r²SCAN+rVV10 single point of a slab in our DFT code, 5 runs (35 to 71 atoms): 29 to 501 s each on 16 vCPUs (AMD EPYC, Intel Xeon)."]}